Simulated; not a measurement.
{"formula": "Si", "space_group": "Fd-3m", "property": "the elastic constants, and the bulk, shear and Young's moduli", "method": {"name": "small strains, starting from the crystal as relaxed in MS2", "program": "VASP 6.6.1", "run_in": "MS2", "as_run": ["VASP strained the relaxed crystal, in MS2."], "in_general": "The cell is strained slightly along each independent direction, its atoms are relaxed, and the elastic constants are read from the stresses, in the ground state's own method and magnetic order. The moduli are Hill's means for a dense polycrystal at 0 K. They say how a perfect crystal gives at first, and nothing of when it yields or breaks. Our DFT code, VASP or ABINIT gives the forces and stresses, and our own scripts fit the constants to them. Outside our DFT code they also relax the atoms, and they correct VASP's stress for its cutoff."}, "notes": ["VASP strained the relaxed crystal, in MS2."], "structure": {"origin_choice": 2, "cell": {"a": 5.434}, "sites": [["Si", "8a", 0.125, 0.125, 0.125]], "relaxed_in": "MS2", "starting_structure": "a measured one from the Crystallography Open Database"}, "values": {"bulk_modulus_in_GPa": 101, "shear_modulus_in_GPa": 71, "Young's_modulus_in_GPa": 173}, "notes_on_the_results": {"notes": ["Elastic constants in GPa (atoms relaxed under strains of about 1%): C₁₁ = 173, C₁₂ = 64.8, C₄₄ = 85.5.", "A polycrystal, by Hill's mean: bulk modulus 101 GPa, shear modulus 71.2 GPa, Young's modulus 173 GPa, Poisson's ratio 0.21."]}, "run_times": {"this_calculation": ["The learned potential PET-OMat, finite-difference Hessian to precondition DFT's relaxation, 2 runs (2 atoms): 7 to 9 s each on 4 vCPUs (AMD EPYC).", "VASP, MS2 relaxation in a fixed cell for the elastic constants, 2 runs (2 atoms, 432 k-points, 3 steps): 23 to 29 s each on 4 vCPUs (Intel Xeon).", "Together these used 4.5 vCPU-minutes."]}}